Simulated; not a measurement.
{"formula": "BaCu2MnCl8", "space_group": "C2/m", "property": "relaxed structure and formation energy", "method": {"name": "r²SCAN+U+rVV10 (U = 1.7 eV on Mn)", "program": "dft", "known_error": "On oxides and halides with a U in our tests, it missed measured formation enthalpies by 0.03 eV per atom and volumes by 2% on average. Its competing phases and elements may have used any of our builds. Put on one zero, their energies agreed within 0.13 meV per atom in nine of ten, but about one magnetic run in fifty ended in another state."}, "notes": ["A learned potential took the relaxation's first steps, and DFT finished it. No distortion of lower symmetry was looked for, except any that an order of spins or orbitals brings, so the crystal may be unstable against one.", "The hull is built from a list of measured and predicted phases of these elements, in the same method. Most of those were relaxed by a learned potential and then loosely by DFT, which in a few left the potential's cell as it was.", "The energies of the metals with a U, and of O₂, F₂ and Cl₂, each have a shift that is fitted to measured formation enthalpies.", "A label such as Cl1 counts that element's sites, in the structure's order.", "The formation energy is relative to bcc Ba, fcc Cu, Mn's fitted energy and Cl₂'s fitted energy.", "Our list of phases has no other structure of this formula, so none was compared.", "r²SCAN binds monovalent Cu in halides too weakly against divalent Cu and the metal, by 0.3 to 0.5 eV for each Cu atom in our tests against measurement. So it makes the real CuCl, CuBr and CuI unstable, and halides with less Cu too stable.", "r²SCAN+U+rVV10 can choose the wrong magnetic order, or give one to a crystal that really has none."], "caution": "Some of these results are doubtful; see the notes after them.", "structure": {"cell": {"a": 9.332, "b": 7.194, "c": 9.074, "beta": 92.15}, "sites": [["Ba", "2a", 0, 0, 0], ["Cu", "4i", 0.3639, 0, 0.7217], ["Mn", "2c", 0, 0, 0.5], ["Cl", "4i", 0.2612, 0, 0.501], ["Cl", "4i", 0.3244, 0, 0.9601], ["Cl", "8j", -0.0003, 0.2329, 0.7095]], "relaxed_in": "r²SCAN+U+rVV10 (U = 1.7 eV on Mn)", "before_relaxation": {"source": "a calculated one from the Alexandria database", "space_group": "C2/m", "cell": {"a": 9.964, "b": 7.033, "c": 8.925, "beta": 91.69}, "sites": [["Ba", "2a", 0, 0, 0], ["Cu", "4i", 0.3575, 0, 0.7146], ["Mn", "2c", 0, 0, 0.5], ["Cl", "4i", 0.2316, 0, 0.5024], ["Cl", "4i", 0.3125, 0, 0.9587], ["Cl", "8j", 0.0013, 0.2365, 0.6927]]}}, "values": {"formation_energy_eV_per_atom": -1.419, "energy_above_hull_meV_per_atom": 93, "band_gap_eV": 0.15, "gap_is_direct": false, "least_direct_gap_eV": 0.2, "density_g_per_cm3": 3.29, "volume_Å3_per_atom": 25.37, "magnetic_order": "ferrimagnetic", "kind_of_order_is_decided_in_this_method": false, "net_moment_μB_per_formula_unit": 3.0, "dimensions_of_bonding": 3, "is_polar": false, "nearest_neighbours_Å": {"Cu–Cl": 2.19, "Mn–Cl": 2.44, "Ba–Cl": 3.06}, "neighbours": {"Ba": "6 Cl (2 at 3.06 and 4 at 3.12 Å) [4 more Cl at 3.96 Å]", "Cu": "4 Cl (1 at 2.19, 1 at 2.21 and 2 at 2.31 Å) [CuCl₄, with angles of 99, 100, 113 and 144°]", "Mn": "6 Cl (2 at 2.44 and 4 at 2.53 Å) [MnCl₆ octahedron, angles 83 to 97°]", "Cl1": "1 Cu at 2.19 Å and 1 Mn at 2.44 Å (Cu–Cl–Mn 114°)", "Cl2": "1 Cu at 2.21 Å and 1 Ba at 3.06 Å", "Cl3": "1 Cu at 2.31 Å, 1 Mn at 2.53 Å (Cu–Cl–Mn 127°) and 1 Ba at 3.12 Å"}, "shortest_distances_of_other_pairs_Å": {"Cu–Mn": 3.88}, "lowest_mixture_of_other_formulas": [{"formula": "CuCl2", "space_group": "C2/m", "share_of_atoms": 0.5, "formation_energy_eV_per_atom": -0.73, "structure_is_from": "the Materials Project"}, {"formula": "BaCl2", "space_group": "Pnma", "share_of_atoms": 0.25, "formation_energy_eV_per_atom": -2.955, "structure_is_from": "the Materials Project"}, {"formula": "MnCl2", "space_group": "R-3m", "share_of_atoms": 0.25, "formation_energy_eV_per_atom": -1.635, "structure_is_from": "the Materials Project"}], "energy_above_that_mixture_meV_per_atom": 93}, "notes_on_the_results": {"notes": ["Through its 6 Cl, Ba shares edges with 2 Mn, and corners with 6 Cu. Through its 4 Cl, Cu shares corners with 3 Ba and 3 Mn. Through its 6 Cl, Mn shares edges with 2 Ba, and corners with 6 Cu.", "The magnetic order is undecided, since the lowest states are too close to rank with confidence.", "The gap depends on the order: in r²SCAN+U+rVV10 and on the same k-points, another state, with opposed spins and no net moment, has a gap that is 0.05 eV wider.", "Occupations of the d shells' natural orbitals, out of 1 for each spin, with U = 1.7 eV on Mn: Mn, majority 1.00 × 3, 0.98, 0.93 and minority 0.12, 0.10, 0.03 × 2, 0.02.", "The electrons with a U may settle in several states, and this is the lowest that a search found in this cell.", "The band gap is indirect, from the zone-boundary point k = (1, 0, −0.5) to the zone-boundary point k = (0, 0, 0.5). Both edges of the gap belong to the majority spin. The least direct gap within one spin lies at the zone-boundary point k = (0, 0, 0.5). Here k is in the reciprocal axes of the conventional cell.", "The crystal has moments on Cu, which has no U, and in our tests on such compounds so narrow a gap in r²SCAN+U+rVV10 was typically a seventh of HSE06's."]}, "run_times": {"relaxation_and_ground_state": ["The learned potential PET-OMat, first guess at the structure, which DFT may not use (12 atoms): 11 s on 4 vCPUs (AMD EPYC).", "r²SCAN+U+rVV10 single point (12 atoms, 32 k-points, spin-polarised): 35 s on 4 vCPUs (AMD EPYC).", "r²SCAN+U+rVV10 search for the lowest filling of the orbitals, 2 runs (12 atoms, spin-polarised, light settings): 17 s (16 k-points) and 33 s (8 k-points) on 4 vCPUs.", "r²SCAN+U+rVV10 single point, 3 runs (12 atoms, spin-polarised): from 16 s to 19 s (both of those: 18 k-points, light settings) on 4 vCPUs (Intel Xeon), summing to 54 s.", "r²SCAN+U+rVV10 single point, 13 runs (spin-polarised): from 10 s (12 atoms, 72 k-points, light settings) to 39 s (24 atoms, 64 k-points) on 16 vCPUs (Intel Xeon), summing to 4.8 min.", "r²SCAN+U+rVV10 relaxation (12 atoms, 147 k-points, spin-polarised, 8 steps): 68 s on 16 vCPUs (Intel Xeon).", "r²SCAN+U+rVV10 single point with band energies, 2 runs (12 atoms, 128 k-points, spin-polarised): 15 s (bands at 40 k-points) and 30 s (bands at 125 k-points) on 16 vCPUs.", "Together these used 1.9 vCPU-hours."]}}